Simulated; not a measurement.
{"material": "amorphous Al₄₁Si₃₂Ba₂₇ oxynitride with 19% N", "nominal_atomic_percent": {"Al": 17.14, "Ba": 11.28, "N": 11.06, "O": 47.15, "Si": 13.37}, "how_its_cells_were_made": "The learned potential PET-MAD-S 1.6 cooled 6 melts of about 99 atoms (starting temperature 4000 to 4300 K) at 88 to 95 K/ps, with its pressure corrected to DFT's, to 45% of their starting temperature, and then to 300 K in a few ps. VASP, in r²SCAN+rVV10 without spin, then relaxed each glass's atoms and volume at 0 K. Springs kept the hot anions from pairing. So fast a quench leaves more disorder than a real glass has, and the composition may really crystallise or unmix.", "cell": "Number 5 of 6. One cell's values scatter about the glass's.", "atoms_in_the_cell": {"Al": 17, "Ba": 11, "N": 11, "O": 46, "Si": 13}, "structure": {"method": "A learned potential's quench, last relaxed in r²SCAN+rVV10 by our DFT code.", "cubic_cell_side_angstrom": 11.244, "positions_angstrom": {"Al": [[0.39, 3.4, 7.62], [1.72, 9.91, 8.09], [9.32, 7.76, 10.11], [5.95, 9.94, 1.25], [6.75, 3.26, 0.37], [3.52, 4.8, 7.85], [9.08, 3.51, 8.26], [5.91, 9.16, 6.02], [10.46, 0.58, 8.48], [1.48, 11.19, 3.58], [2.23, 2.21, 1.9], [0.8, 0.81, 5.9], [3.94, 3.78, 11.08], [8.86, 9.54, 1.09], [6.32, 5.04, 2.81], [4.8, 1.06, 1.43], [10.5, 3.88, 5.45]], "Ba": [[1.7, 6.5, 10.79], [10.71, 2.23, 0.43], [2.5, 1.59, 9.18], [8.96, 10.43, 4.75], [10.0, 6.47, 2.36], [0.21, 6.92, 7.07], [7.09, 0.04, 9.61], [4.51, 2.01, 4.99], [3.37, 7.76, 2.45], [5.89, 6.81, 10.65], [7.54, 6.04, 6.14]], "N": [[8.84, 1.64, 7.85], [4.37, 10.71, 0.52], [2.47, 0.49, 5.21], [10.21, 8.85, 0.01], [0.73, 0.09, 7.54], [10.22, 4.5, 7.16], [7.23, 3.79, 7.56], [4.53, 3.93, 9.14], [2.6, 9.06, 6.67], [8.62, 8.73, 2.7], [6.41, 0.33, 2.02]], "O": [[3.28, 6.88, 5.32], [6.82, 2.74, 9.96], [7.41, 6.36, 3.31], [5.11, 2.59, 0.54], [7.16, 9.83, 7.07], [0.08, 5.05, 4.44], [6.61, 3.48, 3.6], [11.12, 0.02, 10.17], [5.89, 1.72, 7.76], [2.37, 9.61, 3.87], [6.56, 4.83, 1.11], [1.97, 4.04, 7.89], [8.62, 6.45, 11.12], [9.35, 10.29, 8.39], [9.28, 8.25, 6.53], [2.48, 2.79, 0.21], [8.53, 1.52, 3.36], [3.03, 10.32, 9.31], [8.06, 2.37, 1.03], [4.4, 4.68, 6.27], [4.68, 10.18, 5.33], [8.08, 8.07, 8.88], [5.16, 7.84, 6.92], [6.82, 8.41, 4.74], [3.81, 5.42, 0.28], [3.08, 6.56, 7.94], [9.07, 4.08, 9.91], [7.28, 9.44, 0.18], [1.14, 3.42, 2.58], [0.71, 8.88, 9.14], [3.75, 1.78, 2.62], [8.94, 3.77, 4.68], [1.45, 6.11, 2.51], [1.65, 9.64, 0.2], [10.82, 4.98, 0.39], [3.77, 8.24, 10.95], [9.09, 0.04, 1.3], [10.42, 6.46, 9.46], [11.22, 0.05, 4.51], [0.34, 2.55, 5.97], [7.26, 1.79, 5.49], [4.9, 5.6, 3.71], [2.65, 4.48, 4.36], [5.89, 8.41, 2.23], [11.15, 2.36, 8.93], [1.3, 0.76, 2.07]], "Si": [[9.74, 5.38, 10.53], [7.93, 1.0, 1.9], [7.43, 2.11, 7.1], [3.25, 9.77, 10.86], [5.99, 3.23, 8.66], [8.53, 9.1, 7.69], [3.55, 7.64, 6.8], [7.2, 8.02, 3.19], [3.85, 5.4, 4.91], [3.03, 10.14, 5.33], [0.24, 9.71, 10.53], [7.85, 2.69, 4.24], [1.34, 4.78, 3.4]]}}, "density": {"method": "The volume that VASP's r²SCAN+rVV10 gave after the learned potential's quench.", "known_error": "It was 4% from the measured density (root mean square) in 45 oxide glasses and dense films.", "g_per_cm3": 3.77}, "thermal_conductivity": {"method": "Calculated by the harmonic theory of Allen and Feldman, in r²SCAN+rVV10 without spin, by our plane-wave PAW DFT code. That relaxed the cell's atoms again at its volume, to 0.003 eV/Å, and found its force constants by perturbation theory, at 500 eV and Γ. They were interpolated to 4×4×4 wavevectors, with the long-ranged forces of the Born charges. A mode's diffusivity sums its couplings to the others by the heat flux, and we gave that sum's delta function a Gaussian's standard deviation of 1.4 meV, which is four spacings of the lower half of the modes. The modes have Bose–Einstein statistics, and the structure is frozen at every temperature. Anharmonicity, the long free paths of sound waves, any electrons' heat and a film's interfaces are left out.", "known_error": "It usually reads low, and it failed its check on films. For about 55 bulk oxide glasses at room temperature, it gave a median 0.8 of the measured value, and 0.65 to 1.1 for eight in ten. About a quarter of those were measured as diffusivities, which we multiplied by our own heat capacities. For 19 oxide and nitride films the median was 0.8 too, but that range was 0.5 to 1.6, and it predicted the changes between one laboratory's films no better than assuming none. In–Zn and In–Ga–Zn oxides read 0.45 to 0.75, and no oxide of Hf or Zr could be checked. Other temperatures are nearly unchecked, and the cold values can be much lower still, as Si₃N₄'s was at 100 K.", "at_300_k_w_per_m_k": 0.71, "along_x_y_and_z_at_300_k_w_per_m_k": [0.754, 0.69, 0.684], "by_temperature_w_per_m_k": {"100 K": 0.352, "150 K": 0.488, "200 K": 0.586, "250 K": 0.657, "300 K": 0.71, "400 K": 0.778, "500 K": 0.819, "600 K": 0.845}}, "dielectric_response": {"method": "Perturbation theory in r²SCAN+rVV10 by our DFT code, on a shifted 2×2×2 mesh, with the ions' part from the harmonic modes at Γ. One soft mode can dominate that part in a cell.", "known_error": "These weren't themselves checked against measurements. In 356 oxide cells both constants were a median 2% above those of a method in VASP, whose static constant erred by about 25% against measured oxides. That one was 1.6 to 1.8 times too high for five of nine films with much La or Zr, and only 0.4 to 0.6 of the four highest measured constants, those of Nb₂O₅, SrTa₂O₆, LaLuO₃ and a bismuth borate.", "electronic_dielectric_constant": 3.0, "static_dielectric_constant": 9.34, "mean_born_charges_e": {"Al": 2.56, "Ba": 2.66, "N": -2.2, "O": -1.89, "Si": 2.97}}, "run_times": ["r²SCAN+rVV10 relaxation, perturbation theory with a field and Allen–Feldman sums in our DFT code (98 atoms): 460 s on 16 vCPUs (AMD EPYC)."]}